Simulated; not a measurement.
{"formula": "Mn3Co2", "space_group": "R-3m", "property": "orbital make-up of the electronic states", "method": {"name": "r²SCAN, with Löwdin's projections of the states", "program": "our DFT code", "known_error": "In our tests on 61 crystals, our DFT code and VASP agreed within 0.05 eV on a centre and 1 point on a share nine times in ten, but another choice of orbitals often changes a share by 10 to 60% of itself, and typically moves a centre by 0.1 eV, or by 0.3 for an early metal's d and 0.7 for a metal's p."}, "notes": ["Our DFT code projects the states on free atoms' orbitals, made orthogonal by Löwdin's method, and our own script averages over energy, so counts and shares are approximate.", "A shell's centre is the mean energy of the middle 80% of its filled states, over all its element's atoms, and its marks are the means around their 10% and 90% points. Its count includes its share of the bonds, so a formally empty shell has one too.", "Energies are from the Fermi level, and states are counted down to −12 eV. A shell may have gaps between its marks, so its centre is a mean and needn't be a level. Weight in a distant band can pull a mark far out, and the centre too.", "Densities of states are of both spins, and are converged to about 5%, except beside narrow peaks and in dips. Those at the Fermi level are averaged over about 0.1 eV, so beside a steep edge they take in its tail.", "The rest of the states lies in shells that aren't named, such as most elements' outer s, or in no orbital, as between the atoms. Most metals' empty p shells aren't projected on, so their neighbours' counts and shares take in part of that weight.", "The remaining notes are on the crystal's structure and ground state.", "r²SCAN puts the magnetic metals Cr, Fe and Co too low in energy beside many of their compounds, so one that has been made can seem unstable, most of all where that element is among its competing phases.", "r²SCAN can give a metal moments that are too large, or that the real one lacks, and can choose the wrong order.", "r²SCAN's large moments on Mn made several metals' volumes over 5% too large in our tests."], "caution": "The crystal's structure or ground state is in some doubt; see the notes after the results.", "structure": {"cell": {"a": 4.126, "c": 12.547}, "sites": [["Mn", "3a", 0, 0, 0], ["Mn", "6c", 0, 0, 0.2037], ["Co", "6c", 0, 0, 0.4003]], "relaxed_in": "r²SCAN", "starting_structure": "a calculated one from the Alexandria database"}, "values": {"filled_shells": {"Mn 3d": {"electrons_per_atom": 5.7, "centre_eV": -2.92, "lower_mark_eV": -4.6, "upper_mark_eV": -1.2}, "Co 3d": {"electrons_per_atom": 7.8, "centre_eV": -2.28, "lower_mark_eV": -4.3, "upper_mark_eV": -1.0}}, "states_at_the_fermi_level_per_eV_per_atom": 0.71, "mean_states_per_eV_per_atom_in_ranges_from_the_fermi_level": {"−1.5 to 0 eV": 1.06, "−0.3 to 0 eV": 0.48, "0 to 0.3 eV": 0.63, "0 to 1.5 eV": 0.67}, "shares_at_the_fermi_level_percent": {"Mn 3d": 51, "Co 3d": 25, "the rest": 23}, "states_at_the_fermi_level_per_eV_per_atom_of_its_element": {"Mn 3d": 0.6, "Co 3d": 0.45}}, "ground_state": {"method": "r²SCAN", "program": "our DFT code", "energy_above_hull_meV_per_atom": 85, "magnetic_order": "antiferromagnetic"}, "notes_on_the_results": {"notes": ["Within 1.5 eV of the Fermi level the density of states, per eV and atom and averaged over about 0.1 eV, is highest (2.06) at −1.20 eV. Within 1.5 eV of the Fermi level it is lowest (0.34) at +0.85 eV.", "The remaining notes are on the crystal's structure and ground state.", "The crystal's relaxation began in space group C2/c with 10 atoms in the primitive cell, and ended within 0.03 Å of the higher symmetry of space group R-3m.", "Against the structure on which the magnetic orders were first compared, the lowest one's relaxation strains the crystal by up to 2.5% and shifts atoms by up to 0.15 Å."]}, "run_times": {"this_property": ["Our DFT code, r²SCAN single point with density of states (20 atoms, 225 k-points, 1,280-point k-mesh for the density of states, spin-polarised): 4.1 min on 16 vCPUs (AMD EPYC)."]}}